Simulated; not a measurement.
{"property": "XPS core-level shifts at a defect", "host": "monoclinic HfO₂", "formula": "HfO2", "space_group": "P2_1/c", "defect": "Ba on a site of Hf next to Sr on a site of Hf", "symbol": "Ba_Hf–Sr_Hf(-2)", "charge": -2, "series": ["Core-level shifts of Ba in monoclinic HfO₂", "Core-level shifts of Sr in monoclinic HfO₂", "Core-level shifts of the host's atoms around a guest on a site of Hf next to Sr on a site of Hf in monoclinic HfO₂"], "method": "Every value is calculated by DFT, and not measured, in the plane-wave PAW program VASP 6.6.1. The cell has 144 sites, on a lattice from r²SCAN in our DFT code, with one mean-value k-point, a cutoff of 410 eV and the PAW files Ba_sv, Hf_sv_GW, O and Sr_sv. The start is the lowest state of this charge in an earlier search of many sites, shapes and spins, in r²SCAN and HSE06. Its relaxation is in the meta-GGA r²SCAN, as a closed shell. That state's bonds, charges and core levels are used to choose at most three atoms, within 5.5 Å of the defect. On that structure, r²SCAN, the screened hybrid HSE06 and the GGA PBEsol give each one's binding energy as the difference of two total energies (ΔSCF), without and with a whole core hole. Its electron leaves the cell, the valence electrons relax, and the atoms and the other core electrons are held. The hole has no spin, and there is no spin–orbit coupling. Such an energy holds a constant of the PAW file, so only its shift is given, from a reference in the same supercell. Our own code aligns each cell with the perfect one by its far atoms' core levels, and takes out the potential of a charged defect's images, as Kumagai and Oba's point charges (Phys. Rev. B 89, 195205) in the crystal's calculated static permittivity. Bader charges are from critic2, with the smooth valence density summed in the whole density's basins, so they can differ from all-electron ones. The warm-ups start from neutral atoms' density, which in a charged cell draws a harmless warning from VASP's mixer (BRMIX).", "definitions": "A positive shift is to a higher binding energy. It's that between two peaks of one sample, with one Fermi level, in the limit of few defects. A defect that moves the Fermi level also moves all the peaks together, which isn't counted. A charged defect's own potential is counted, with no screening by free carriers or by a nearby defect of the other sign. The initial-state part is from the Kohn–Sham core level in the ground state, and the screening part is the rest, which is negative where the electrons screen the hole better than at the reference. The final state is the one that an SCF with a closed shell reached, and there are no satellites, widths or intensities. Few atoms lie beside a dilute defect, so a shift doesn't show that its peak could be seen. A small v is a vacancy.", "lab_check": "This method missed its lab check, whose mark was a mean miss of 25%. On 36 shifts of a host's atom with one or two known bonds changed, r²SCAN's mean miss was 0.63 eV, or 56% of the measured shifts' mean size (59% in HSE06 and 52% in PBEsol). Of the 34 that were measured at 0.3 eV or more, it gave 33 the right sign and 1 almost no shift, but it gave the smaller shift of Si–H in silicon the wrong sign. All are lines of O, C, Si, Ge or As, so no metal's line was checked, and none was measured at a lone defect in a bulk crystal. They are of the same bond at a surface, at an interface or in a film, where its strain, screening and charge differ. Our shift was too large in 13 of the 14 where our defect was charged (mostly O–H), and too small in 15 of the 22 where it was neutral. On 6 shifts between two forms of a guest, mostly in heavily doped or implanted samples, r²SCAN's mean miss was 2.55 eV (89%), with every sign right. Most of that miss is from two shifts in SiO₂ between forms of opposite charge, which it made about 2.5 times too large.", "known_error": "In our tests in r²SCAN, a cell about twice as large moved 35 shifts at 16 charged defects by a mean 0.02 eV (1.5% of their mean size) and at most 0.08, and 12 shifts at 6 neutral ones by a mean 0.04 eV (6%) and at most 0.15, at a deep defect in silicon. A cutoff of 600 eV with harder PAW files for the light elements moved 20 shifts by a mean 0.01 eV (0.7%). Like atoms' core levels in the perfect cells differ by up to 0.04 eV, and mostly by under 0.01, so a shift of under 0.1 eV means little. Searching 61 defects again, with three times the random moves, found a lower state at 7 of their 183 stable charges (4%).", "lines": [{"line": "Ba 3d", "atom": "Ba2", "which": "the defect's own Ba", "neighbours_in_r²SCAN": "8 O at 2.35 to 3.29 Å", "Bader_charge_in_r²SCAN_e": 1.57, "against": "the line of Ba_Hf(-2) in the same crystal", "shift_eV": {"r²SCAN": 1.19, "HSE06": 1.21, "PBEsol": 1.12}, "agreement_between_methods": "The three methods agree on the sign. They span 0.09 eV, or 8% of their mean size.", "parts_in_r²SCAN_eV": {"initial_state": 1.24, "screening": -0.05}, "alignment_and_images_included_in_r²SCAN_eV": -0.01, "reference_sites_in_r²SCAN": [{"neighbours": "7 O at 2.36 to 2.61 Å", "Bader_charge_e": 1.56}]}, {"line": "Sr 3d", "atom": "Sr3", "which": "the defect's own Sr", "neighbours_in_r²SCAN": "7 O at 2.27 to 2.88 Å", "Bader_charge_in_r²SCAN_e": 1.57, "against": "the line of Sr_Hf(-2) in the same crystal", "shift_eV": {"r²SCAN": 0.76, "HSE06": 0.8, "PBEsol": 0.7}, "agreement_between_methods": "The three methods agree on the sign. They span 0.10 eV, or 13% of their mean size.", "parts_in_r²SCAN_eV": {"initial_state": 0.8, "screening": -0.04}, "alignment_and_images_included_in_r²SCAN_eV": 0.02, "reference_sites_in_r²SCAN": [{"neighbours": "7 O at 2.27 to 2.46 Å", "Bader_charge_e": 1.57}]}, {"line": "O 1s", "atom": "O1", "which": "part of the defect itself, on no site of O's own or sharing one", "neighbours_in_r²SCAN": "1 O at 1.48 Å, 1 Hf at 2.09 Å, 1 Ba at 2.62 Å and 1 Sr at 2.88 Å", "Bader_charge_in_r²SCAN_e": -0.7, "against": "the mean line of O's sites in the perfect crystal", "note": "With the hole the lowest empty level lies only 0.16 eV in PBEsol above the highest filled one, at this k-point. So some charge may have fallen towards that hole, or another final state may lie close by, and this shift is less sure.", "shift_eV": {"r²SCAN": 1.89, "HSE06": 2.06, "PBEsol": 1.72}, "agreement_between_methods": "The three methods agree on the sign. They span 0.34 eV, or 18% of their mean size.", "parts_in_r²SCAN_eV": {"initial_state": 1.91, "screening": -0.02}, "alignment_and_images_included_in_r²SCAN_eV": -0.4, "reference_sites_in_r²SCAN": [{"share": 0.5, "neighbours": "4 Hf at 2.14 to 2.25 Å", "Bader_charge_e": -1.35, "shift_from_the_mean_eV": 0.24}, {"share": 0.5, "neighbours": "3 Hf at 2.04 to 2.14 Å", "Bader_charge_e": -1.29, "shift_from_the_mean_eV": -0.24}]}], "structure_in_r²SCAN": {"shape": "One O lies between the sites, with 1 O at 1.48 Å, 1 Hf at 2.09 Å, 1 Ba at 2.62 Å and 1 Sr at 2.88 Å. One Ba lies 0.44 Å from a 7-fold site of Hf, with 8 O at 2.35 to 3.29 Å. One Sr lies on a 7-fold site of Hf, with 7 O at 2.27 to 2.88 Å. A 3-fold site of O is empty, 1.34 Å from the O, 1.66 Å from the Ba and 2.23 Å from the Sr. The empty site of O is of kind 2 of 2, which has 3 Hf at 2.04 to 2.14 Å in the perfect crystal.", "largest_force_eV_per_Å": 0.04, "triplet_above_the_closed_shell_at_this_structure_and_k_point_eV": 3.55, "nearest_and_most_shifted_atoms": {"columns": "atom, x, y and z (Å from the defect's middle), Bader charge (e), and initial-state shift (eV; Ba 3d, Hf 4f, O 1s and Sr 3d) from its own site in the perfect crystal, or for one of the defect's own atoms from its reference", "rows": ["O1 0.450 0.935 0.985 -0.70 +1.91", "Ba2 -0.489 -1.482 0.618 +1.57 +1.24", "Sr3 -0.338 0.681 -1.774 +1.57 +0.80", "O4 0.832 2.368 1.047 -0.76 +2.55", "Hf5 2.466 0.958 0.429 +2.56 -0.18", "O6 -1.152 2.139 -3.310 -1.34 -0.69", "O7 1.729 1.560 -1.361 -1.30 -0.71", "O8 0.809 -1.222 -2.394 -1.31 -0.85", "O9 1.196 -2.945 1.369 -1.29 -0.83", "O10 -1.643 2.226 -0.484 -1.34 -0.63", "O11 -1.559 -3.271 -0.716 -1.34 -0.78", "O12 -2.296 -0.539 -0.856 -1.34 -1.44", "O13 -1.570 -0.615 -3.512 -1.35 -0.81", "O14 0.016 -1.008 3.069 -1.28 -0.89", "O15 -2.488 -0.399 1.981 -1.35 -0.87", "O16 -1.962 -3.268 2.094 -1.32 -0.64"]}, "references": {"Ba_Hf(-2)": "One Ba lies on a 7-fold site of Hf, with 7 O at 2.36 to 2.61 Å.", "Sr_Hf(-2)": "One Sr lies on a 7-fold site of Hf, with 7 O at 2.27 to 2.46 Å."}, "primitive_cell_Å": ["5.1136 0.0000 -0.0068", "0.0000 5.1816 0.0000", "-0.8647 0.0000 5.2237"], "supercell_matrix": [[-1, 2, -1], [1, 2, 1], [2, -1, -1]], "nearest_image_Å": 12.4}, "run_times": ["r²SCAN relaxation in VASP, with core levels and a triplet's single point, 3 runs (144 atoms): 1,126 to 2,510 s each on 16 vCPUs (AMD EPYC, Intel Xeon).", "r²SCAN relaxation of the perfect cell in VASP, with core levels and Bader charges (144 atoms): 341 s on 16 vCPUs (AMD EPYC).", "r²SCAN single point in VASP, and its Bader charges in critic2, 4 runs (144 atoms): 234 to 318 s each on 16 vCPUs (AMD EPYC).", "r²SCAN single points without a core hole and with each, in VASP, from a semilocal warm-up, 4 runs (144 atoms): 470 to 969 s each on 16 vCPUs (AMD EPYC, Intel Xeon).", "HSE06 single point without a core hole, in VASP, from a semilocal warm-up, 4 runs (144 atoms): 1,096 to 2,095 s each on 16 vCPUs (AMD EPYC, Intel Xeon).", "HSE06 single point with a core hole, in VASP, from a semilocal warm-up, 7 runs (144 atoms): 1,254 to 2,184 s each on 16 vCPUs (AMD EPYC, Intel Xeon).", "PBEsol single points without a core hole and with each, in VASP, from a semilocal warm-up, 4 runs (144 atoms): 265 to 958 s each on 16 vCPUs (AMD EPYC, Intel Xeon).", "PBEsol single point without a core hole, in VASP, from a semilocal warm-up (144 atoms): 222 s on 16 vCPUs (AMD EPYC)."]}